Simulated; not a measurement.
{"formula": "CoInSn3", "space_group": "C2/m", "property": "relaxed structure and formation energy", "method": {"name": "r²SCAN", "program": "dft", "known_error": "On alloys and other crystals with few anions or none in our tests, it missed measured formation enthalpies by 0.05 eV per atom and volumes by 1.5% on average. Its competing phases and elements may have used any of our builds. Put on one zero, their energies agreed within 0.13 meV per atom in nine of ten, but about one magnetic run in fifty ended in another state."}, "notes": ["A learned potential took the relaxation's first steps, and DFT finished it. No distortion of lower symmetry was looked for, except any that an order of spins or orbitals brings, so the crystal may be unstable against one.", "The values with spin–orbit coupling rest on a further run, with no atom moved. All the others leave it out.", "The hull is built from a list of measured and predicted phases of these elements, in the same method. Most of those were relaxed by a learned potential and then loosely by DFT, which in a few left the potential's cell as it was.", "In our tests the cohesive energies of 22 transition metals missed by 0.4 eV per atom on average, and a compound carries its elements' errors in proportion.", "The states at the Fermi level are averaged over about 0.1 eV.", "A label such as Sn1 counts that element's sites, in the structure's order.", "Our list of phases has no other structure of this formula, so none was compared.", "r²SCAN puts the magnetic metals Cr, Fe and Co too low in energy beside many of their compounds, so one that has been made can seem unstable, most of all where that element is among its competing phases. In our tests, the formation energies of CoSb, Co₂P, Zr₂Co, HfCo₂, FeGe, FeSi and Cr₃Si lay about 0.1 to 0.2 eV per atom above measured ones, but those of Pt's alloys with Cr or Fe (CrPt₃, FePt, FePt₃ and Fe₃Pt) lay about as far below. r²SCAN puts grey tin, the reference for Sn, about 0.1 eV per atom too far below white tin, the metal (against the real difference in Mehl et al., arXiv:2010.07168). So a metal's formation energy can be about 0.1 eV too high for each Sn atom, as our fit to measured intermetallics also finds, with a wide scatter. That changes its energy above the hull only where elemental Sn is a competing phase."], "values": {"formation_energy_eV_per_atom": 0.127, "energy_above_hull_meV_per_atom": 130, "cohesive_energy_eV_per_atom": 3.25, "band_gap_eV": 0.0, "states_at_fermi_level_per_eV_per_atom": 0.41, "unenhanced_sommerfeld_coefficient_mJ_per_K2_per_mol_of_atoms": 0.96, "density_g_per_cm3": 7.89, "volume_Å3_per_atom": 22.3, "magnetic_order": "none", "formation_energy_with_spin_orbit_eV_per_atom": 0.129, "band_gap_with_spin_orbit_eV": 0.0, "states_at_fermi_level_with_spin_orbit_per_eV_per_atom": 0.41, "dimensions_of_bonding": 3, "is_polar": false, "nearest_neighbours_Å": {"Co–Sn": 2.57, "Co–In": 2.63}, "neighbours": {"Co": "6 Sn at 2.57 to 2.75 Å and 2 In at 2.63 and 2.82 Å", "In": "2 Co at 2.63 and 2.82 Å, 1 In at 2.92 Å and 5 Sn (2 at 3.07, 1 at 3.21 and 2 at 3.31 Å)", "Sn1": "2 Co at 2.57 and 2.75 Å (111° apart), 5 Sn (1 at 3.03, 2 at 3.10 and 2 at 3.34 Å) and 1 In at 3.21 Å", "Sn2": "2 Co at 2.58 and 2.72 Å, 4 Sn at 2.97 to 3.34 Å and 2 In at 3.07 and 3.31 Å"}, "lowest_mixture_of_other_formulas": [{"formula": "Sn", "share_of_atoms": 0.6}, {"formula": "CoIn3", "space_group": "P4_2/mnm", "share_of_atoms": 0.267, "formation_energy_eV_per_atom": -0.011, "structure_is_from": "the Materials Project"}, {"formula": "Co", "share_of_atoms": 0.133}], "energy_above_that_mixture_meV_per_atom": 130}, "structure": {"cell": {"a": 10.523, "b": 8.216, "c": 6.549, "beta": 128.05}, "sites": [["Co", "4i", 0.2416, 0, 0.3735], ["In", "4i", 0.448, 0, 0.2358], ["Sn", "4i", 0.061, 0, 0.8426], ["Sn", "8j", 0.2364, 0.3045, 0.2707]], "relaxed_in": "r²SCAN", "before_relaxation": {"source": "a calculated one from the Alexandria database", "space_group": "C2/m", "cell": {"a": 10.652, "b": 8.259, "c": 6.601, "beta": 128.09}, "sites": [["Co", "4i", 0.2425, 0, 0.3742], ["In", "4i", 0.4487, 0, 0.2355], ["Sn", "4i", 0.0578, 0, 0.8375], ["Sn", "8j", 0.2382, 0.3037, 0.2701]]}}, "notes_on_the_results": {"notes": ["The formation energy is relative to ferromagnetic fcc Co (lower in r²SCAN than its usual form), tetragonal In and grey Sn.", "No lower state came from starting with parallel or opposed spins."]}, "run_times": {"relaxation_and_ground_state": ["The learned potential PET-OMat, first guess at the structure, which DFT may not use (10 atoms): 8 s on 4 vCPUs (AMD EPYC).", "r²SCAN single point, 4 runs (10 atoms): from 16 s (180 k-points, light settings) to 19 s (45 k-points, spin-polarised) on 4 vCPUs (AMD EPYC), summing to 70 s.", "r²SCAN single point, 9 runs: from 9 s (10 atoms, 180 k-points, spin-polarised, light settings) to 22 s (20 atoms, 96 k-points, spin-polarised, light settings) on 16 vCPUs (AMD EPYC), summing to 2.3 min.", "r²SCAN relaxation, 2 runs (10 atoms): 16 s (192 k-points, 6 steps) and 18 s (384 k-points, 4 steps) on 16 vCPUs (AMD EPYC).", "r²SCAN single point with band energies (10 atoms, 192 k-points, bands at 282 k-points): 16 s on 16 vCPUs (AMD EPYC).", "r²SCAN single point with density of states (10 atoms, 105 k-points, 840-point k-mesh for the density of states): 16 s on 16 vCPUs (AMD EPYC).", "r²SCAN+SOC single point with density of states (10 atoms, 105 k-points, 840-point k-mesh for the density of states): 45 s on 16 vCPUs (AMD EPYC).", "Together these used 71 vCPU-minutes."]}}